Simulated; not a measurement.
{"formula": "LaMoO4Br", "space_group": "Pc", "property": "band gap", "method": {"name": "HSE06, without phonons or spin–orbit coupling, but for the values that name the coupling", "program": "dft", "known_error": "In our tests on 25 oxides of early transition metals to which it gave 2 to 4 eV, HSE06 missed the measured gap, mostly an edge of absorption, by 0.4 eV on average, and was usually too wide."}, "values": {"band_gap_eV": 3.11, "gap_type": "direct", "valence_top_at": "Γ", "conduction_bottom_at": "Γ", "least_direct_gap_eV": 3.11, "band_gap_with_spin_orbit_eV": 3.03}, "structure": {"cell": {"a": 9.854, "b": 5.863, "c": 8.11, "beta": 90.06}, "sites": [["La", "2a", 0, 0.0457, 0], ["La", "2a", 0.4366, 0.4533, 0.2489], ["Mo", "2a", 0.5788, 0.0029, 0.0353], ["Mo", "2a", 0.8578, 0.4933, 0.7851], ["O", "2a", 0.4915, 0.2673, 0.52], ["O", "2a", 0.4952, 0.261, 0.9701], ["O", "2a", 0.5677, 0.0612, 0.2484], ["O", "2a", 0.6839, 0.491, 0.7425], ["O", "2a", 0.7527, 0.0147, 0.4951], ["O", "2a", 0.8683, 0.4372, 0.9985], ["O", "2a", 0.9411, 0.2327, 0.2703], ["O", "2a", 0.9456, 0.239, 0.7211], ["Br", "2a", 0.1903, 0.4985, 0.9974], ["Br", "2a", 0.2462, 0.0009, 0.2475]], "relaxed_in": "r²SCAN", "starting_structure": "a calculated one from the Materials Project"}, "ground_state": {"method": "r²SCAN", "program": "dft", "energy_above_hull_meV_per_atom": 0, "band_gap_eV": 2.35, "magnetic_order": "none"}, "notes_on_the_results": {"notes": ["The gap with spin–orbit coupling is HSE06's, less the 0.08 eV that the coupling takes from the gap in r²SCAN on this structure."]}, "run_times": {"this_property": ["HSE06 single point with band energies (28 atoms, 24 k-points, bands at 4 k-points): 68 s on 16 vCPUs (AMD EPYC).", "r²SCAN+SOC single point with band energies (28 atoms, 24 k-points, with a search for the band edges over many further k-points): 2.4 min on 16 vCPUs (AMD EPYC).", "Together these used 56 vCPU-minutes.", "Of these, the runs added for a study of the band edges with spin–orbit coupling (methods run: r²SCAN+SOC) used 38 vCPU-minutes.", "A calculation may also rest on runs that weren't added for it."]}}